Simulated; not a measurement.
{"formula": "BaCaAlF7", "space_group": "P2/c", "property": "band gap under pressure", "method": {"name": "r²SCAN, from cells of slightly less and more volume with the shape and atoms relaxed, at 0 K", "program": "dft", "known_error": "In our tests of r²SCAN on nine mostly stiff crystals without moments, the gap's dE/d ln V was on average 1.0 eV from the measured one and its dE/dP 7 meV per GPa, though a soft crystal's error per GPa can be many times that."}, "notes": ["The remaining notes are on the crystal's structure and ground state.", "The gap of a halide in r²SCAN is typically 25 to 35% too narrow, by our tests."], "values": {"gap_slope_with_pressure_meV_per_GPa": 87.2, "gap_slope_with_log_volume_eV": -5.98, "least_direct_gap_slope_with_log_volume_eV": -5.98, "hydrostatic_bulk_modulus_GPa": 68.5}, "structure": {"cell": {"a": 5.349, "b": 5.366, "c": 19.323, "beta": 103.73}, "sites": [["Ba", "4g", 0.1822, 0.2389, 0.4325], ["Ca", "2e", 0, 0.6784, 0.25], ["Ca", "2f", 0.5, 0.2051, 0.25], ["Al", "4g", 0.3183, 0.226, 0.6195], ["F", "4g", 0.0041, 0.282, 0.5606], ["F", "4g", 0.1581, 0.0304, 0.6756], ["F", "4g", 0.224, 0.3612, 0.3079], ["F", "4g", 0.2619, 0.4848, 0.674], ["F", "4g", 0.3398, 0.0464, 0.0658], ["F", "4g", 0.3838, 0.8604, 0.3188], ["F", "4g", 0.4639, 0.4076, 0.5641]], "relaxed_in": "r²SCAN", "starting_structure": "a measured one from the Crystallography Open Database"}, "ground_state": {"method": "r²SCAN", "program": "dft", "energy_above_hull_meV_per_atom": 0, "band_gap_eV": 8.19, "magnetic_order": "none"}, "notes_on_the_results": {"notes": ["With 2% less and more volume (steps of 0.02 in ln V), and the shape and atoms relaxed, the pressure changes by +1.45 and −1.29 GPa, which is a bulk modulus of 68.5 GPa. Each 1% of volume changes a by 0.36%, b by 0.39% and c by 0.25%, and the angles too.", "The r²SCAN gap changes by +122 meV when squeezed and by −118 meV when stretched, so dE/d ln V is −5.98 eV and dE/dP is 87.2 meV per GPa.", "The gap stays direct, so the least direct gap has nearly the same slope."]}, "run_times": {"this_property": ["r²SCAN relaxation in a fixed cell, 7 runs (40 atoms, 72 k-points): from 27 s (2 steps) to 53 s (5 steps) on 16 vCPUs (AMD EPYC), summing to 4.8 min.", "r²SCAN single point with band energies, 3 runs (40 atoms, 18 k-points): from 16 s (bands at 25 k-points) to 22 s (bands at 36 k-points) on 16 vCPUs (AMD EPYC), summing to 60 s.", "Together these used 93 vCPU-minutes."]}}